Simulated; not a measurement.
{"formula": "Sr4As2O", "space_group": "P2_1/m", "property": "spin–orbit splittings at the band edges", "method": {"name": "r²SCAN with spin–orbit coupling", "program": "dft", "known_error": "In our tests on 11 semiconductors with no atom heavier than tellurium, r²SCAN's split-off energies were typically 5% under the measured ones (in Carrier and Wei, arXiv:cond-mat/0403409), while its gaps are usually too narrow, and its spin splittings have had only one test against measurement (Sakano et al., arXiv:1205.3005)."}, "notes": ["The bands, and so the gap, were made self-consistent with spin–orbit coupling, with no atom moved.", "The crystal has an inversion, which with time reversal keeps every level twofold, so no band's spins are split."], "caution": "The crystal's structure or ground state is in some doubt; see the notes after the results.", "structure": {"cell": {"a": 6.98, "b": 6.943, "c": 8.995, "beta": 109.18}, "sites": [["Sr", "2e", 0.0534, 0.25, 0.3577], ["Sr", "2e", 0.0821, 0.25, 0.9264], ["Sr", "4f", 0.4889, 0.0072, 0.2549], ["As", "2e", 0.7042, 0.25, 0.0459], ["As", "2e", 0.7705, 0.25, 0.5693], ["O", "2e", 0.2563, 0.25, 0.1972]], "relaxed_in": "r²SCAN+rVV10", "starting_structure": "a calculated one from the Alexandria database"}, "values": {"r²SCAN_gap_without_the_coupling_eV": 0.69, "r²SCAN_gap_with_the_coupling_eV": 0.67, "valence_top_at": "Γ", "conduction_bottom_at": "Γ", "valence_spin_splitting_meV": 0, "valence_spin_splitting_coefficient_α_eV_Å": 0, "conduction_spin_splitting_meV": 0, "conduction_spin_splitting_coefficient_α_eV_Å": 0}, "ground_state": {"method": "r²SCAN+rVV10", "program": "dft", "energy_above_hull_meV_per_atom": 124, "magnetic_order": "none"}, "notes_on_the_results": {"notes": ["Without the coupling, neither edge is a threefold level that lies clear of the other bands, so no split-off energy is given.", "The remaining notes are on the crystal's structure and ground state.", "The crystal lies 124 meV per atom above another structure of this formula, one from the Materials Project in space group I4/mmm.", "At its size, the gap in r²SCAN+rVV10 is typically 20 to 40% too narrow, by our tests, and can be under half the real one."]}, "run_times": {"this_property": ["r²SCAN single point, 2 runs (14 atoms): 12 s (24 k-points) and 25 s (96 k-points) on 4 vCPUs (AMD EPYC).", "r²SCAN single point with band energies (14 atoms, 60 k-points, bands at 124 k-points): 20 s on 16 vCPUs (AMD EPYC).", "r²SCAN single point with band energies (14 atoms, 60 k-points, bands at 6 k-points): 64 s on 4 vCPUs (Intel Xeon).", "r²SCAN+SOC single point with band energies (14 atoms, 36 k-points, with a search for the band edges over many further k-points): 17 s on 16 vCPUs (AMD EPYC).", "Together these used 17 vCPU-minutes."]}}